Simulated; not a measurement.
{"formula": "RbAgCu2I4", "space_group": "I222", "property": "spin–orbit splittings at the band edges", "method": {"name": "r²SCAN with spin–orbit coupling", "program": "dft", "known_error": "In our tests on 11 semiconductors with no atom heavier than tellurium, r²SCAN's split-off energies were typically 5% under the measured ones (in Carrier and Wei, arXiv:cond-mat/0403409), while its gaps are usually too narrow, and its spin splittings have had only one test against measurement (Sakano et al., arXiv:1205.3005)."}, "notes": ["The bands, and so the gap, were made self-consistent with spin–orbit coupling, with no atom moved.", "Coordinates of k are in the reciprocal axes of the conventional cell.", "The remaining notes are on the crystal's structure and ground state.", "r²SCAN binds monovalent Cu in halides too weakly against divalent Cu and the metal, by 0.3 to 0.5 eV for each Cu atom in our tests against measurement. So it makes the real CuCl, CuBr and CuI unstable, and halides with less Cu too stable.", "r²SCAN+rVV10 puts Cu's and Ag's filled d levels too high, so such a compound's gap is typically 1 to 2 eV too narrow, and can close."], "structure": {"cell": {"a": 7.391, "b": 8.627, "c": 8.745}, "sites": [["Rb", "2a", 0, 0, 0], ["Ag", "2c", 0, 0, 0.5], ["Cu", "4j", 0, 0.5, 0.1435], ["I", "8k", 0.247, 0.1793, 0.3226]], "relaxed_in": "r²SCAN+rVV10", "starting_structure": "a calculated one from the Alexandria database"}, "values": {"r²SCAN_gap_without_the_coupling_eV": 2.53, "r²SCAN_gap_with_the_coupling_eV": 2.52, "valence_top_at": "near k = (0, 0.98, 0)", "conduction_bottom_at": "Γ", "valence_spin_splitting_meV": 6, "valence_spin_splitting_coefficient_α_eV_Å": 0.18, "conduction_spin_splitting_meV": 0, "conduction_spin_splitting_coefficient_α_eV_Å": 0.05}, "ground_state": {"method": "r²SCAN+rVV10", "program": "dft", "energy_above_hull_meV_per_atom": 71, "magnetic_order": "none"}, "notes_on_the_results": {"notes": ["Without the coupling, neither edge is a threefold level that lies clear of the other bands, so no split-off energy is given.", "Spins at the valence edge: the band's two branches lie 5.6 meV apart. The edge lies 0.015 Å⁻¹ from the zone-boundary point k = (0, 0, 1), where time reversal makes them meet, and 1.7 meV higher than the band there. Near that point they part by 2αk, with a linear coefficient α of 0.18 eV Å along [0 1 0], 0.09 along [1 0 0], and next to nothing at right angles to both. The spins turn the opposite way to k as k goes round the point, in Dresselhaus's pattern. Their component along any one axis makes up at most 78% of their squared length, with each direction of k weighted by its splitting squared. Rashba's pattern makes up 0% of the spins' squared length, with the same weights.", "Spins at the conduction edge: the band's two branches lie within 1 meV of each other. Near Γ they part by 2αk, with a linear coefficient α of 0.05 eV Å along [1 0 0], under 0.05 along [0 0 1], and next to nothing at right angles to both. The spins point towards the point or away from it, in a radial pattern, one way where k lies along [1 0 0] and the other way where it lies across that. Their component along any one axis makes up at most 63% of their squared length, with each direction of k weighted by its splitting squared. Rashba's pattern makes up 0% of the spins' squared length, with the same weights."]}, "run_times": {"this_property": ["r²SCAN single point, 2 runs (8 atoms): 15 s (32 k-points) and 38 s (144 k-points) on 4 vCPUs (Intel Xeon).", "r²SCAN single point with band energies, 3 runs (8 atoms, 32 k-points): from 14 s (bands at 17 k-points) to 45 s (bands at 52 k-points) on 4 vCPUs (Intel Xeon), summing to 87 s.", "r²SCAN+SOC single point with band energies (8 atoms, 32 k-points, with a search for the band edges over many further k-points): 50 s on 16 vCPUs (Intel Xeon).", "Together these used 23 vCPU-minutes."]}}